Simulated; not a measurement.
{"formula": "CsAuCl3", "space_group": "I4/mmm", "property": "Bader charges", "method": {"name": "r²SCAN+rVV10, with Bader's analysis of the density", "program": "our DFT code", "known_error": "In our tests on over 100 crystals, our DFT code's and VASP's mean charges of an element differed by 0.01 e in the median, and by about 0.3 e at most, in perchlorates, where our DFT code's match a calculation with all the electrons."}, "notes": ["Sites are numbered by element in the order of the structure's list, and are given only where an element's atoms differ by 0.05 e or more.", "A Bader charge is not an oxidation state: in a salt it's usually smaller, and in an alloy it also counts how the atoms share the space.", "Our own script averages the atoms' charges, and gives any maximum of the density on a bond between two like atoms of a non-metal or metalloid to those atoms.", "The values leave out spin–orbit coupling."], "caution": "The crystal's structure or ground state is in some doubt; see the notes after the results.", "structure": {"cell": {"a": 7.342, "c": 10.799}, "sites": [["Cs", "4d", 0, 0.5, 0.25], ["Au", "2a", 0, 0, 0], ["Au", "2b", 0, 0, 0.5], ["Cl", "4e", 0, 0, 0.2143], ["Cl", "8h", 0.2744, 0.2744, 0]], "relaxed_in": "r²SCAN+rVV10", "starting_structure": "a measured one from the Crystallography Open Database"}, "values": {"mean_charges_e": {"Cs": 0.89, "Au": 0.63, "Cl": -0.5}, "charges_of_unlike_sites_e": {"Au1": 0.51, "Au2": 0.75, "Cl1": -0.56, "Cl2": -0.48}, "mean_basin_volumes_Å3": {"Cs": 38.0, "Au": 20.0, "Cl": 29.1}}, "ground_state": {"method": "r²SCAN+rVV10", "program": "our DFT code", "energy_above_hull_meV_per_atom": 0, "magnetic_order": "none"}, "notes_on_the_results": {"notes": ["The remaining notes are on the crystal's structure and ground state.", "In our tests on compounds of Rh, Ir, Pd, Pt or Au with oxygen or a halogen, so narrow a gap in r²SCAN+rVV10 was typically 45 to 65% narrower than HSE06's, which may itself be too wide."]}, "run_times": {"this_property": ["Our DFT code, r²SCAN+rVV10 single point with Bader charges (10 atoms, 5×5×5 k-mesh): 24 s on 4 vCPUs (AMD EPYC)."]}}